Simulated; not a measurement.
{"formula": "Ti2Pd8Sb", "space_group": "C2/m", "property": "plasma frequency and Fermi velocity", "method": {"name": "r²SCAN", "program": "The DFT code and BoltzTraP2 26.3.1", "known_error": "In our tests on 28 metals, its plasma frequencies missed the measured ones by 13% in the median and were mostly too high, most of all in the magnets Fe and FeSn, at 1.7 and 2.6 times the measured."}, "notes": ["BoltzTraP2 interpolated the bands from 2646 irreducible k-points. The sums over the Fermi surface are at 300 K, without spin–orbit coupling. The plasma frequency is Drude's, unscreened. All electrons are taken to have one mean free path λ, which isn't calculated. Correlations that make electrons heavier are left out."], "values": {"plasma_frequency_eV": 3.07, "rms_fermi_velocity_1e5_m_per_s": 3.15, "resistivity_times_mean_free_path_1e-16_ohm_m2": 18.1, "lowest_plasma_frequency_eV": 2.4, "highest_plasma_frequency_eV": 3.69, "resistivity_times_mean_free_path_along_best_axis_1e-16_ohm_m2": 13.5, "resistivity_times_mean_free_path_along_worst_axis_1e-16_ohm_m2": 27.8}, "structure": {"cell": {"a": 14.099, "b": 4.025, "c": 6.264, "beta": 105.77}, "sites": [["Ti", "4i", 0.2837, 0, 0.3398], ["Pd", "4i", 0.0987, 0, 0.465], ["Pd", "4i", 0.1796, 0, 0.9204], ["Pd", "4i", 0.3431, 0, 0.7767], ["Pd", "4i", 0.4569, 0, 0.2649], ["Sb", "2a", 0, 0, 0]], "relaxed_in": "r²SCAN", "starting_structure": "a calculated one from the Alexandria database"}, "ground_state": {"method": "r²SCAN", "program": "dft", "energy_above_hull_meV_per_atom": 72, "magnetic_order": "none"}, "notes_on_the_results": {"notes": ["The plasma frequency is 3.69 eV along b, 2.98 at 10° from c and 2.40 at 10° from the normal to the bc plane, with a root mean square of 3.07. On their own k-mesh, these sums have 0.56 states per eV and atom at the Fermi level.", "The resistivity times λ is 13.5 × 10⁻¹⁶ Ω m² along b, 17.9 at 10° from c and 27.8 at 10° from the normal to the bc plane, with a harmonic mean of 18.1."]}, "run_times": {"this_property": ["r²SCAN single point with band energies, 9 runs (11 atoms, 315 k-points): from 13 s (bands at 320 k-points) to 85 s (bands at 882 k-points) on 16 vCPUs, summing to 5.3 min.", "BoltzTraP2, band interpolation and Boltzmann transport, 4 runs (11 atoms, 5 bands): from 3 s (128 irreducible k-points) to 31 s (2,646 irreducible k-points) on 4 vCPUs (AMD EPYC), summing to 41 s.", "Together these used 87 vCPU-minutes."]}}